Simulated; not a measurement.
{"material": "amorphous SiO₂/largely crystalline HfO₂ with an oxide layer of 50% Al and 50% Ra", "family": "dipole layers between amorphous silica and largely crystalline hafnia", "design": {"dopant": "Ra", "codopant": "Al", "share": 50}, "added_cations_1e14_per_cm2": {"Al": 3.63, "Ra": 3.63}, "method": "Learned potentials made this structure. NEP89 quenched the two films, and PET-MAD relaxed them, and then, with every mass set to 25 u, melted the middle of the stack at 5000 K, held it at 3200 K for 4.5 ps, cooled it to 1400 K in 9 ps and then to 100 K, and relaxed it. r²SCAN at 500 eV (PAW, Γ point, dipole correction) then relaxed it for up to 12 steps, towards 0.12 eV/Å. Atoms tagged 0 stayed where the potentials put them, and those tagged 2 moved as one body. The undoped stacks' and crystalline oxides' values were calculated beforehand in the DFT code, with the same PAW files. A threshold shift is the vacuum step of a blank, which is the same stack with a layer of HfO₂, less this stack's.", "check_against_measurements": "This method missed its check: for six elements, differences between mean shifts were 0.32 V off, where 0.25 was allowed and predicting no change gives 0.44. That supports a large change's direction, and not its size. The other quantities are unchecked. Measured with Al alone, in other stacks: +40 mV for each 10¹⁴/cm² (Suarez-Segovia et al., IEEE Electron Device Letters), and +0.12 V for 0.56 nm of its oxide (Zheng et al., IEEE Transactions on Electron Devices, 2022). No measured shift was compared for Ra.", "limits": "There is no silicon channel, gate metal or fixed charge, and the layer was put at the interface by hand. The potentials have no explicit long-range electrostatics. PET-MAD's energies favour large dipoles more than r²SCAN's do, so it probably exaggerates differences between layers. The slab's free faces can set its gap. The melt's height is fixed by an assumed volume for each oxide, which the added thickness mostly repeats.", "note": "This is one small glass. Its step scatters from glass to glass by 0.6 to 1.2 V, depending on the layer, so only the mean of many is a prediction. A state's shares are as the DFT code divides it among the atoms, and another division would give other shares.", "zero_of_the_shifts": "The blank only adds HfO₂ to HfO₂, which should shift nothing, yet its vacuum step lies 0.26 ± 0.05 V from that of the stack with no layer, for an unknown cause. So the zero of these shifts is unsure by about that much, and those from the blank were mostly more negative than the measured ones.", "threshold_shift_of_all_cells_V": {"mean": -0.494, "standard_error": 0.077, "cells": 127, "mean_from_the_stack_with_no_layer": -0.227}, "r2SCAN": {"vacuum_step_hafnia_less_silica_eV": -1.05, "slab_gap_eV": 4.55, "highest_filled_state_shares": {"O": 0.95, "Si": 0.02, "Hf": 0.0, "Ra": 0.02, "Al": 0.01}, "lowest_empty_state_shares": {"O": 0.4, "Si": 0.0, "Hf": 0.6, "Ra": 0.0, "Al": 0.0}, "threshold_shift_V": -0.368, "largest_force_left_eV_per_angstrom": 0.084, "dopants": {"Al": {"effective_coordination_number": 3.94, "oxygen_bond_angstrom": 1.772, "share_of_its_oxygens_on_Si": 0.5, "share_of_its_oxygens_on_Hf": 0.43}, "Ra": {"effective_coordination_number": 6.97, "oxygen_bond_angstrom": 2.851, "share_of_its_oxygens_on_Si": 0.4, "share_of_its_oxygens_on_Hf": 0.56}}, "Si_O_Si_bridges": 44, "oxygens_on_one_Si": 8, "O_O_bonds": 0}, "structure_from_the_learned_potentials": {"cell_angstrom": [10.5, 10.5, 29.0], "elements": "O O O O O O Si O O O O O Si Si O O Si O O Si O O Si Si O O O Si O Si Si O O O O O Si O O O Si O O Si Si Si O Si Si Si Si Si O O Si Si O O O O O Si O O Si O O O O O O O Hf O Hf Hf O Hf Hf Hf O Hf O O O O O O O Hf Hf O Hf Hf O O O O Hf O O O Hf O O O O Hf O O O O O Hf O O O Hf Hf Hf O Hf O O O Hf Hf O O O O O O O O O O Hf Hf O O O Hf O Ra Al O O O Ra O Al Al O O O O O Ra Ra O Al", "tags": "110111010000111101000011111101010110011010100010111110011111100110000001211121212222122121212111212211212112111221112111122221221122122221211122111111111111111111", "positions_angstrom": [[7.659, 4.455, 10.845], [3.377, 0.15, 13.886], [5.738, 10.232, 6.187], [6.588, 7.889, 13.436], [3.95, 5.172, 13.859], [3.999, 0.867, 10.743], [6.43, 6.566, 7.415], [0.327, 7.4, 12.976], [1.25, 0.537, 7.3], [0.655, 1.933, 5.18], [3.642, 8.702, 6.625], [6.142, 5.999, 8.937], [4.605, 2.186, 11.464], [5.01, 6.664, 9.96], [10.052, 1.328, 8.991], [6.951, 9.864, 11.822], [0.728, 7.141, 7.816], [2.251, 1.951, 9.3], [9.621, 7.134, 5.27], [8.644, 1.46, 8.155], [10.139, 5.967, 7.574], [3.02, 0.403, 5.507], [3.534, 4.923, 12.3], [6.948, 0.851, 12.553], [7.996, 5.128, 13.386], [7.791, 1.866, 11.585], [0.002, 9.185, 11.056], [0.561, 5.807, 12.692], [0.461, 9.756, 5.075], [6.785, 8.233, 11.827], [0.999, 1.764, 8.337], [4.399, 5.652, 11.093], [2.16, 6.698, 7.164], [1.096, 7.502, 9.417], [5.63, 2.896, 10.432], [4.944, 6.432, 6.701], [1.363, 0.512, 5.684], [7.762, 2.524, 9.003], [8.939, 9.148, 13.384], [7.773, 0.113, 7.928], [3.179, 0.607, 9.39], [8.379, 9.39, 5.758], [2.705, 8.198, 14.361], [7.14, 9.61, 6.815], [4.124, 10.233, 6.565], [3.674, 7.267, 7.336], [2.476, 8.772, 11.753], [10.28, 2.947, 6.165], [1.468, 8.759, 10.408], [7.904, 8.292, 14.339], [10.354, 8.917, 12.634], [7.249, 2.939, 10.461], [2.006, 5.445, 12.128], [0.056, 8.493, 7.221], [9.87, 8.713, 5.768], [2.505, 9.402, 13.317], [0.888, 9.902, 13.443], [7.945, 7.104, 11.48], [3.577, 3.312, 11.998], [0.2, 5.102, 14.118], [5.475, 1.562, 12.681], [9.252, 5.818, 6.218], [8.962, 2.128, 6.703], [5.575, 7.911, 10.84], [8.333, 5.524, 11.833], [9.746, 4.379, 5.574], [3.961, 7.389, 8.931], [6.796, 8.162, 7.479], [7.65, 5.815, 6.623], [4.055, 0.388, 8.058], [0.745, 3.134, 7.48], [2.161, 9.87, 9.496], [5.253, 6.653, 22.395], [8.76, 4.204, 19.967], [5.276, 0.39, 18.559], [8.754, 5.556, 18.405], [5.252, 2.769, 23.869], [7.044, 8.33, 19.761], [3.502, 4.065, 23.499], [1.843, 0.388, 18.463], [1.753, 2.77, 23.871], [7.004, 9.316, 23.496], [0.003, 0.287, 22.11], [7.002, 2.816, 21.914], [5.328, 0.6, 16.186], [5.255, 8.022, 23.866], [5.252, 10.462, 23.921], [5.265, 9.431, 20.018], [3.501, 2.815, 21.914], [1.651, 5.726, 18.366], [3.503, 9.316, 23.496], [8.77, 9.448, 19.979], [7.0, 4.066, 23.498], [0.033, 3.074, 19.784], [6.994, 9.765, 18.2], [10.499, 4.448, 18.229], [3.503, 0.288, 22.107], [7.421, 0.907, 14.088], [8.751, 6.652, 22.396], [0.006, 8.066, 21.91], [1.794, 9.422, 19.935], [8.768, 1.709, 20.181], [0.003, 9.313, 23.497], [1.751, 1.666, 20.245], [3.504, 5.538, 22.109], [0.007, 6.995, 18.133], [5.275, 1.646, 20.282], [1.752, 6.652, 22.394], [2.002, 4.18, 19.63], [8.826, 7.18, 15.005], [0.099, 1.752, 18.268], [8.753, 8.021, 23.867], [8.752, 10.462, 23.925], [6.996, 3.079, 19.799], [3.525, 6.794, 18.292], [3.599, 9.589, 18.141], [0.004, 2.813, 21.916], [8.749, 0.462, 18.488], [10.498, 8.318, 19.779], [3.514, 2.886, 19.886], [8.577, 0.87, 16.49], [5.254, 1.402, 22.396], [3.504, 8.065, 21.912], [1.752, 5.211, 23.922], [5.252, 5.212, 23.923], [5.383, 5.734, 18.482], [1.753, 1.402, 22.398], [8.754, 2.771, 23.871], [6.994, 6.974, 18.188], [5.068, 4.174, 19.729], [8.749, 5.212, 23.925], [7.001, 5.538, 22.109], [1.703, 6.904, 20.192], [7.006, 8.066, 21.911], [1.752, 8.02, 23.865], [7.005, 0.29, 22.108], [1.754, 10.461, 23.924], [3.521, 8.267, 19.784], [0.002, 4.066, 23.5], [0.02, 9.752, 18.18], [5.29, 6.91, 20.223], [8.776, 6.895, 20.138], [8.755, 1.403, 22.399], [0.0, 5.538, 22.111], [0.409, 2.724, 15.807], [9.078, 5.495, 14.734], [9.938, 5.406, 11.602], [3.568, 1.691, 18.304], [3.493, 2.816, 15.392], [4.703, 7.986, 15.812], [2.117, 5.16, 16.475], [3.578, 1.048, 15.454], [3.491, 4.579, 15.513], [7.247, 9.054, 15.562], [4.862, 5.193, 16.536], [2.096, 0.512, 16.381], [6.897, 1.784, 18.308], [8.769, 4.793, 16.274], [6.564, 3.395, 15.678], [0.532, 8.532, 15.908], [7.011, 4.448, 18.22], [7.116, 0.268, 15.714]]}, "structure_after_r2SCAN": {"cell_angstrom": [10.5, 10.5, 29.0], "elements": "O O O O O O Si O O O O O Si Si O O Si O O Si O O Si Si O O O Si O Si Si O O O O O Si O O O Si O O Si Si Si O Si Si Si Si Si O O Si Si O O O O O Si O O Si O O O O O O O Hf O Hf Hf O Hf Hf Hf O Hf O O O O O O O Hf Hf O Hf Hf O O O O Hf O O O Hf O O O O Hf O O O O O Hf O O O Hf Hf Hf O Hf O O O Hf Hf O O O O O O O O O O Hf Hf O O O Hf O Ra Al O O O Ra O Al Al O O O O O Ra Ra O Al", "tags": "110111010000111101000011111101010110011010100010111110011111100110000001211121212222122121212111212211212112111221112111122221221122122221211122111111111111111111", "positions_angstrom": [[7.548, 4.34, 10.78], [3.65, -0.212, 13.7], [5.738, 10.232, 6.187], [6.79, 7.642, 13.308], [4.025, 4.891, 13.715], [3.962, 0.657, 10.735], [6.43, 6.566, 7.415], [0.429, 7.15, 12.748], [1.25, 0.537, 7.3], [0.655, 1.933, 5.18], [3.642, 8.702, 6.625], [6.142, 5.999, 8.937], [4.636, 1.96, 11.412], [4.988, 6.595, 9.947], [10.05, 1.331, 8.986], [7.096, 9.676, 11.675], [0.728, 7.141, 7.816], [2.239, 1.881, 9.324], [9.621, 7.134, 5.27], [8.644, 1.46, 8.155], [10.139, 5.967, 7.574], [3.02, 0.403, 5.507], [3.578, 4.706, 12.171], [7.043, 0.645, 12.416], [8.076, 4.945, 13.243], [7.839, 1.723, 11.466], [0.104, 9.138, 11.03], [0.615, 5.551, 12.476], [0.461, 9.756, 5.075], [6.911, 8.049, 11.721], [0.999, 1.764, 8.337], [4.422, 5.483, 10.986], [2.16, 6.698, 7.164], [1.084, 7.404, 9.401], [5.615, 2.649, 10.326], [4.944, 6.432, 6.701], [1.363, 0.512, 5.684], [7.754, 2.54, 8.926], [9.109, 8.93, 13.318], [7.773, 0.113, 7.928], [3.144, 0.518, 9.371], [8.379, 9.39, 5.758], [2.983, 7.794, 14.066], [7.14, 9.61, 6.815], [4.124, 10.233, 6.565], [3.674, 7.267, 7.336], [2.609, 8.576, 11.573], [10.28, 2.947, 6.165], [1.524, 8.662, 10.34], [8.109, 8.012, 14.227], [10.518, 8.71, 12.575], [7.219, 2.816, 10.402], [2.054, 5.186, 11.913], [0.056, 8.493, 7.221], [9.87, 8.713, 5.768], [2.725, 9.081, 13.168], [1.118, 9.564, 13.423], [8.046, 6.936, 11.285], [3.606, 3.091, 11.893], [0.3, 4.834, 13.898], [5.575, 1.36, 12.583], [9.252, 5.818, 6.218], [8.962, 2.128, 6.703], [5.591, 7.775, 10.874], [8.38, 5.358, 11.692], [9.746, 4.379, 5.574], [3.961, 7.389, 8.931], [6.796, 8.162, 7.479], [7.65, 5.815, 6.623], [4.055, 0.388, 8.058], [0.745, 3.134, 7.48], [2.137, 9.775, 9.377], [5.505, 6.093, 22.136], [8.997, 3.642, 19.71], [5.508, -0.138, 18.319], [8.987, 5.024, 18.16], [5.504, 2.209, 23.61], [7.288, 7.803, 19.506], [3.755, 3.505, 23.24], [2.069, -0.138, 18.187], [2.005, 2.209, 23.612], [7.256, 8.756, 23.237], [0.255, -0.274, 21.851], [7.255, 2.255, 21.655], [5.519, 0.175, 16.008], [5.508, 7.461, 23.608], [5.505, 9.901, 23.662], [5.497, 8.881, 19.773], [3.753, 2.254, 21.655], [1.875, 5.174, 18.158], [3.755, 8.755, 23.237], [9.028, 8.9, 19.738], [7.253, 3.505, 23.24], [0.27, 2.524, 19.528], [7.252, 9.27, 18.006], [10.729, 3.9, 17.993], [3.755, -0.273, 21.848], [7.534, 0.62, 13.936], [9.003, 6.091, 22.138], [0.258, 7.506, 21.651], [2.031, 8.866, 19.661], [9.014, 1.152, 19.924], [0.255, 8.753, 23.239], [2.004, 1.099, 20.001], [3.756, 4.978, 21.85], [0.258, 6.449, 17.911], [5.506, 1.097, 20.043], [2.005, 6.091, 22.135], [2.226, 3.615, 19.394], [9.025, 6.881, 14.862], [0.361, 1.212, 18.027], [9.006, 7.46, 23.608], [9.005, 9.902, 23.667], [7.22, 2.546, 19.535], [3.746, 6.255, 18.071], [3.841, 9.045, 17.883], [0.256, 2.253, 21.658], [9.025, -0.071, 18.227], [10.737, 7.781, 19.517], [3.75, 2.34, 19.637], [8.779, 0.489, 16.282], [5.506, 0.842, 22.137], [3.756, 7.504, 21.653], [2.005, 4.651, 23.663], [5.505, 4.651, 23.664], [5.623, 5.21, 18.236], [2.005, 0.841, 22.139], [9.006, 2.21, 23.612], [7.213, 6.474, 17.927], [5.285, 3.627, 19.452], [9.001, 4.651, 23.666], [7.254, 4.977, 21.85], [1.945, 6.346, 19.967], [7.259, 7.506, 21.652], [2.005, 7.459, 23.606], [7.258, -0.271, 21.849], [2.006, 9.9, 23.665], [3.759, 7.728, 19.524], [0.254, 3.505, 23.241], [0.251, 9.2, 17.906], [5.543, 6.36, 19.984], [9.008, 6.348, 19.897], [9.007, 0.842, 22.14], [0.253, 4.977, 21.852], [0.602, 2.304, 15.584], [9.214, 5.196, 14.566], [9.968, 5.154, 11.4], [3.806, 1.158, 18.065], [3.758, 2.397, 15.186], [4.963, 7.502, 15.58], [2.307, 4.678, 16.254], [3.817, 0.636, 15.29], [3.702, 4.144, 15.324], [7.403, 8.719, 15.443], [5.083, 4.74, 16.307], [2.331, 0.066, 16.156], [7.098, 1.275, 18.062], [8.979, 4.41, 16.064], [6.779, 2.968, 15.418], [0.927, 7.862, 15.694], [7.241, 3.941, 17.996], [7.291, -0.082, 15.554]]}, "run_times": ["melt and quench of 2 cells with the learned potential PET-MAD, 64 runs (162 atoms): 1,942 to 4,843 s each on 4 vCPUs (AMD EPYC, Intel Xeon).", "r²SCAN relaxation, 128 runs (162 atoms): 213 to 3,487 s each on 16 vCPUs (AMD EPYC, Intel Xeon).", "HSE06 single point, 4 runs (162 atoms): 489 to 642 s each on 16 vCPUs (AMD EPYC)."]}